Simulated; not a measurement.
{"series": "The residual resistivity of HfN (rock salt) with defects, about 6 for each 100 of all the crystal's sites", "what_changes": "the defect", "about": "These values are gathered from the members' own records, and the series may have further members that aren't given here. A pair of members is compared in the methods that have both. The methods disagree on it if two put it in opposite orders, each by more than any stated margin, and it's otherwise too close to tell if one is within that margin. Signs are counted likewise. A percentage is null where the mean size is within the margin. Agreement between methods doesn't show that they're right.", "quantities": [{"quantity": "the residual resistivity, in µΩ·cm", "methods_and_checks": ["The Kubo–Greenwood formula on plane-wave DFT in VASP, with our own extrapolation from an added scattering rate η to none, in three random supercells of about 200 sites, with their atoms at rest after relaxations by a learned potential and then PBEsol. The cells' scatter leaves a value unsure by several per cent or more, in all the methods alike, so close members' order is unsure. We didn't calculate whether a crystal would hold so much disorder. We compared about 680 of our results with about 3 defects for each 100 sites, in PBEsol, with the dilute limit by another method and program, which they needn't match exactly. In hosts with ample carriers, about 530 defects with no spin gave a median of 0.99 times that limit, with four fifths between 0.78 and 1.22 times, and all between 0.3 and 2.5. Another 70 weak scatterers, whose limit is under 5 µΩ·cm, gave 0.8 to 2.3 times, and 34 that were run with spin 0.2 to 1.9. In semimetals and other hosts with few carriers, 46 gave 0.1 to 3.3 times. That leaves out the cases that we call unresolved and ten whose guests lay in another place, and no larger amount was compared. The functionals share these errors, so their spread is no bound on them. This method narrowly passed its lab check on crystals. r²SCAN (or PBEsol, for three with moments) was off by a factor of 1.32 on average, where our limit for passing is 1.35, against the measured residual resistivities of 21 crystals with 2 to 26% of vacancies or solutes. It gave 0.6 to 1.3 times the measured value, but 3.5 times for one nitride whose perfect crystal is unstable. It put in the right order all ten pairs that differ only in amount, and whose measured values differ by over 20%. None had interstitials or exchanged atoms, and none was of NiAl, TiN, Ru, Mo, Rh or Ir."], "members": [{"member": "Al on sites of Hf", "r²SCAN": 26.8, "PBEsol": 25.4, "LDA": 25.3}, {"member": "C on sites of N", "note": "Spin–orbit coupling, which these values lack, could matter for so weak a scatterer, as the cells have 5d atoms. We haven't sized it here, but in our other runs it raised some such defects' resistivities in other hosts by half or more.", "r²SCAN": 3.4, "PBEsol": 3.4, "LDA": 3.3}, {"member": "Cl on sites of N", "r²SCAN": 35.1, "PBEsol": 32.8, "LDA": 32.9}, {"member": "H on sites of N", "r²SCAN": 66.6, "PBEsol": 65.0, "LDA": 64.8}, {"member": "O on sites of N", "r²SCAN": 13.8, "PBEsol": 12.7, "LDA": 12.7}, {"member": "Si on sites of Hf", "r²SCAN": 60.0, "PBEsol": 56.7, "LDA": 56.6}, {"member": "vacancies on sites of Hf", "r²SCAN": 54.2, "PBEsol": 53.1, "LDA": 53.4}, {"member": "vacancies on sites of N", "r²SCAN": 70.3, "PBEsol": 67.6, "LDA": 66.8}], "agreement": {"margin": 2.0, "all methods": {"on_each_member's_sign": {"agree": 8, "disagree": 0}, "on_each_pair's_order": {"agree": 27, "disagree": 0, "too_close_to_tell": 1}}, "PBEsol against r²SCAN": {"on_each_member's_sign": {"agree": 8, "disagree": 0}, "on_each_pair's_order": {"agree": 28, "disagree": 0}, "mean_difference": -1.69, "mean_absolute_difference_as_percent_of_the_mean_size": 4.1, "mean_absolute_difference_in_changes_between_members_as_percent_of_their_mean_size": 4.1}, "LDA against r²SCAN": {"on_each_member's_sign": {"agree": 8, "disagree": 0}, "on_each_pair's_order": {"agree": 27, "disagree": 0, "too_close_to_tell": 1}, "mean_difference": -1.8, "mean_absolute_difference_as_percent_of_the_mean_size": 4.4, "mean_absolute_difference_in_changes_between_members_as_percent_of_their_mean_size": 4.7}}}]}